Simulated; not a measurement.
{"formula": "Ti2FePdBi2", "space_group": "I-42d", "property": "electronic permittivity and Born charges", "method": {"name": "HSE06 perturbation theory, with the ions held, on the structure from r²SCAN", "program": "dft", "known_error": "In our tests of HSE06 on 15 magnetic insulators, beside four in which it gave no value or didn't finish, the electronic permittivity was typically 6% from the measured one, and no crystal's mean error was much over 10%, except in two compounds of Eu, whose values were 20 and 51% too high."}, "notes": ["The values leave out spin–orbit coupling.", "The remaining notes are on the crystal's structure and ground state.", "r²SCAN puts the magnetic metals Cr, Fe and Co too low in energy beside many of their compounds, so one that has been made can seem unstable, most of all where that element is among its competing phases.", "Without spin–orbit coupling, the gap in r²SCAN of a compound of Pb, Bi or Po can be far wider than the real one, as it is in PbTe and Bi₂Te₃.", "r²SCAN can choose the wrong magnetic order, or give one to a crystal that really has none."], "caution": "Some of these results are doubtful; see the notes after them.", "values": {"electronic_permittivity": null, "refractive_index": null, "principal_refractive_indices": null, "birefringence": null, "reflectance_below_the_gap": null, "electronic_polarisability_Å3_per_formula_unit": null, "electronic_permittivity_tensor": null, "born_charges_e": null}, "structure": {"cell": {"a": 6.231, "c": 12.333}, "sites": [["Ti", "8d", 0.2357, 0.25, 0.125], ["Fe", "4a", 0, 0, 0], ["Pd", "4b", 0, 0, 0.5], ["Bi", "8d", 0.7611, 0.25, 0.125]], "relaxed_in": "r²SCAN", "starting_structure": "a calculated one from the Open Quantum Materials Database"}, "ground_state": {"method": "r²SCAN", "program": "dft", "energy_above_hull_meV_per_atom": 46, "magnetic_order": "ferrimagnetic"}, "notes_on_the_results": {"notes": ["No permittivity is given. In HSE06 this magnet came out with no gap, or almost none. Its states weren't searched in that functional, so that needn't be the lowest."]}, "run_times": {"this_property": ["HSE06 single point (12 atoms, 32 k-points, spin-polarised): 9.3 min on 16 vCPUs (Intel Xeon)."]}}